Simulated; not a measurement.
{"formula": "FeSb2", "space_group": "Pnnm", "property": "Mössbauer parameters", "of": {"nucleus": "121Sb"}, "method": {"name": "r²SCAN", "program": "dft", "known_error": "In our tests its isomer shifts missed 16 measured ones by 0.5 mm/s on average, and its quadrupole couplings missed 83 measured ones of various elements, three of them Sb's, by 10% in the median."}, "notes": ["The parameters are for atoms at rest. Velocities are for the γ ray of 37.13 keV. The coupling is eQVzz, for the ground level's tabulated quadrupole moment Q of −543 mb (Stone, IAEA, INDC(NDS)-0833, 2021).", "The hyperfine field rests on the calculated magnetic order, leaves out its orbital and dipolar parts, and isn't given as a value. At Sb in Pd₂MnSb it was 15% too large (Phys. Rev. C 13, OSTI 7362589).", "The isomer shift is against InSb, from the density at the nucleus by a straight line that is fitted to the measured shifts of 16 sites. In our tests that line put InSb itself at +0.47 mm/s, and not at zero. How well it ranks similar crystals hasn't been tested.", "Spin–orbit coupling is left out, which can move the gradients at and beside Sb. In our tests it moved some heavy elements' by next to nothing, and Bi's in Bi₂Se₃ by over half.", "The gradients are those of the magnetic state, whose order, uneven filling of the orbitals or slight distortion can give a site a gradient or an asymmetry that the structure's symmetry forbids.", "A range runs over a site's atoms, which the magnetic state makes differ.", "The remaining notes are on the crystal's structure and ground state.", "r²SCAN puts the magnetic metals Cr, Fe and Co too low in energy beside many of their compounds, so one that has been made can seem unstable, most of all where that element is among its competing phases.", "A non-collinear magnetic order, of which none was calculated, may be lower.", "r²SCAN can give a metal moments that are too large, or that the real one lacks, and can choose the wrong order."], "caution": "The crystal's structure or ground state is in some doubt; see the notes after the results.", "structure": {"cell": {"a": 5.706, "b": 6.538, "c": 3.398}, "sites": [["Fe", "2a", 0, 0, 0], ["Sb", "4g", 0.1959, 0.3587, 0]], "relaxed_in": "r²SCAN", "starting_structure": "a measured one from the Crystallography Open Database"}, "values": {"sites": {"Sb": {"isomer_shift_mm_per_s": {"from": -0.6, "to": -0.4}, "quadrupole_coupling_mm_per_s": {"from": 8.05, "to": 10.92}, "Vzz_1e21_V_per_m2": {"from": -24.9, "to": -18.4}, "asymmetry": {"from": 0.05, "to": 0.27}, "contact_hyperfine_field_T": null}}}, "measured": ["The measured isomer shift of its Fe atoms is 0.449 mm/s, relative to α-iron at room temperature, at 295 K, by Mössbauer spectroscopy, on single crystals (Hu et al., arXiv:0801.1688, 2008).", "The measured quadrupole splitting of its Fe atoms is 1.573 mm/s, at 4.2 K, by Mössbauer spectroscopy, on single crystals (Hu et al., arXiv:0801.1688, 2008).", "Another published value of the quadrupole splitting of its Fe atoms is 1.275 mm/s, at 295 K, by Mössbauer spectroscopy, on single crystals (Hu et al., arXiv:0801.1688, 2008)."], "ground_state": {"method": "r²SCAN", "program": "dft", "energy_above_hull_meV_per_atom": 72, "magnetic_order": "antiferromagnetic"}, "notes_on_the_results": {"notes": ["At Sb the calculation gives a contact hyperfine field of size 0.2 to 3.1 T.", "By Löwdin's projections, Sb's valence shell holds 1.72 s and 3.40 p electrons, of which the p orbital along the axis of Vzz holds 1.28 electrons, and the two across it 1.06 each on average. These counts move charge from anions to cations, so they compare only between sites with like neighbours, and to about 0.03 electron. In our tests such counts followed large changes of a gradient, but not always those of about 10%. In a few test crystals an s electron was worth about −19 mm/s of shift, and a p electron +1.", "The remaining notes are on the crystal's structure and ground state.", "Its cell's c ends 6% longer than in the measured structure from which it began, which is beyond the usual error.", "In its magnetic order, a distortion strains the crystal by up to 0.2% and shifts atoms by up to 0.07 Å, which is averaged out in the structure that is given."]}, "run_times": {"this_property": ["r²SCAN single point with electric field gradients (24 atoms, 432 k-points, spin-polarised): 2.5 min on 32 vCPUs (AMD EPYC).", "r²SCAN single point with electric field gradients (24 atoms, 224 k-points, spin-polarised): 2.0 min on 16 vCPUs (AMD EPYC).", "r²SCAN single point (24 atoms, 224 k-points, spin-polarised): 2.5 min on 16 vCPUs (AMD EPYC).", "Together these used 2.5 vCPU-hours."]}}